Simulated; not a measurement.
{"formula": "Y3Bi5O12", "space_group": "I-43m", "property": "lattice thermal conductivity", "of": {"temperature_K": 600}, "method": {"name": "the phonons' Boltzmann equation with three-phonon, four-phonon and isotope scattering, and wave-like tunnelling between branches, on forces from r²SCAN", "program": "The DFT code, phono3py 4.13 and FourPhonon 1.3, with our own scripts for the force constants", "known_error": "In our tests near 300 K, some in PBEsol, crystals that were too anharmonic for this method or had imaginary modes came out at 0.3 to 4 times the measured value."}, "notes": ["The crystal is taken as perfectly ordered, and any mixing of its elements on one kind of site, as in a solid solution, would usually lower the conductivity, and greatly if their masses differ widely.", "An element's sites are numbered in the order in which the structure lists them.", "Wavevectors q are in the reciprocal axes of the conventional cell.", "The vibrations are calculated without spin–orbit coupling, which can shift them with such heavy atoms.", "The remaining notes are on the crystal's structure and ground state.", "With spin–orbit coupling a gap in r²SCAN is usually too narrow, so it needn't be nearer the real one than the gap without."], "caution": "Some of these results are doubtful; see the notes after them.", "values": {"conductivity_W_per_m_K": null}, "structure": {"cell": {"a": 10.988}, "sites": [["Y", "12d", 0.25, 0.5, 0], ["Bi", "8c", 0.2387, 0.2387, 0.2387], ["Bi", "12e", 0.282, 0, 0], ["O", "24g", 0.1052, 0.1052, 0.3976], ["O", "24g", 0.1379, 0.1379, 0.6541]], "relaxed_in": "r²SCAN", "starting_structure": "a guess, made by putting other elements into another crystal's structure, and relaxing or resizing it with learned potentials"}, "ground_state": {"method": "r²SCAN", "program": "dft", "energy_above_hull_meV_per_atom": 0, "magnetic_order": "none"}, "notes_on_the_results": {"notes": ["The conductivity isn't settled, since at 600 K the calculated widths of its phonons are on average 11.8% of their frequencies, and we trust this perturbation theory only up to 8%. The fitted force constants give no imaginary phonon.", "The solution itself came to 0.92 W/(m K), as a mean over directions. That and the figures below may be far off, and count as no values. In our tests, crystals that were too anharmonic mostly came out at 0.4 to 0.9 times their measured conductivities, but CuI at 4 times. The force constants were fitted to the forces in 36 randomly displaced supercells, with Born charges found by perturbation theory with r²SCAN.", "The heat capacity is 2.37 MJ/(m³ K). In displacements as large as classical thermal motion's, the cubic forces are 22% of the harmonic ones. The strongest bonds set that figure, which says little of a loosely held atom. Over all the modes, most of which carry little heat, the phonons' widths are on average 11.8% of their frequencies. Four-phonon collisions make 16% of the scattering of those that carry the heat.", "Half of the heat is carried by phonons below 33 cm⁻¹, and nine tenths below 206, in a spectrum that reaches 666. Half is carried by free paths of over 13 nm, in modes that hold 0.25% of the heat capacity. Half is carried by phonons that are faster than 2.1 km/s, and half by those that live longer than 4.3 ps. These medians follow whichever modes still carry the heat, so more scattering can raise them.", "By frequency, in steps of 50 cm⁻¹ from zero, the shares of the heat are 78, 6, 3, 2, 2, 2, 1 and 1%, with 5% above 400. By branch, counted from the lowest at each wavevector, the first 6 carry 20, 34, 24, 0, 1 and 0%, and the other 114 together 21%.", "These are the 8 modes with the largest shares of the heat on this mesh of 125 wavevectors, each with its number of equivalent wavevectors, its frequency, speed and lifetime, and their joint share: branch 2 at q = (1/5, 1/5, 0), ×12, 22 cm⁻¹, 2.3 km/s, 15 ps, 24.9%; branch 3 at q = (1/5, 1/5, 0), ×12, 33 cm⁻¹, 3.6 km/s, 5.2 ps, 21.1%; branch 1 at q = (1/5, 1/5, 0), ×12, 18 cm⁻¹, 2.1 km/s, 8.0 ps, 10.6%; branch 1 at q = (2/5, 1/5, 1/5), ×24, 33 cm⁻¹, 2.0 km/s, 2.5 ps, 4.6%; branch 2 at q = (2/5, 1/5, 1/5), ×24, 33 cm⁻¹, 1.8 km/s, 2.1 ps, 3.1%; branch 2 at q = (3/5, 1/5, 0), ×24, 40 cm⁻¹, 1.6 km/s, 1.9 ps, 2.1%; branch 1 at q = (2/5, 0, 0), ×6, 26 cm⁻¹, 2.0 km/s, 3.7 ps, 2.0%; branch 2 at q = (2/5, 0, 0), ×6, 26 cm⁻¹, 2.0 km/s, 3.7 ps, 2.0%. The modes nearest Γ also stand for the longer waves that the mesh misses, so their shares, and those of the lowest frequencies, depend on the mesh. The four-phonon rates are sampled at random, so the lifetime and share of a mode that is scattered mostly that way can be far off.", "It would be 8% higher without four-phonon scattering, the same with one isotope of each element, and the same by relaxation times. Tunnelling between modes gives 63% of it, or 0.58 W/(m K), which is left out of the shares of the heat above. Our own correction for the longest sound waves, which phono3py's mesh samples poorly, gives 9% of the conductivity. In grains of 100 nm, whose walls scatter every phonon, it is 0.86 W/(m K), or 93% as much. Of the heat in those grains, tunnelling aside, half is carried below 33 cm⁻¹ and nine tenths below 241, and the lowest three branches carry 74%. Tunnelling isn't calculated again for the mean values without four-phonon scattering, with one isotope of each element and in grains, but is held at 0.58 W/(m K).", "By the fitted force constants, the lowest optical mode at Γ is 55 cm⁻¹, with 68% of its kinetic energy on Bi (60% on Bi2), 19% on Y and 13% on O; and the lowest mode of the waves that double the cell, at N, is 37 cm⁻¹, moving the atoms mostly across the wavevector, with 71% of its kinetic energy on Bi (46% on Bi2 and 25% on Bi1), 17% on Y and 12% on O. Under 40 cm⁻¹ the fit can be off by tens of cm⁻¹, and can hide a weak instability.", "At 600 K its phonons are strongly damped. Heat then also shifts their frequencies, which is left out, and can change the value by a third or more.", "A separate calculation of its harmonic spectrum, by frozen waves, found no imaginary mode at its own wavevectors.", "The remaining notes are on the crystal's structure and ground state.", "The ground state's band edges weren't searched for again with spin–orbit coupling, so its gap with that may be too wide.", "Without spin–orbit coupling, a wide gap in r²SCAN of an oxide of Bi is typically within about 10% of the measured edge of absorption."]}, "run_times": {"this_property": ["Drawing of randomly displaced supercells: 3 s on 4 vCPUs (AMD EPYC).", "r²SCAN single point, 40 runs: from 19 s (120 atoms, 2 k-points) to 1.9 min (200 atoms, 2 k-points) on 16 vCPUs, summing to 32 min.", "r²SCAN DFPT permittivity and Born charges with their ground state (40 atoms, 3×3×3 k-mesh, further k-points of its own for the field's response): 54 s on 16 vCPUs (AMD EPYC).", "phono3py and FourPhonon, phonon Boltzmann transport with three-phonon scattering and randomly sampled four-phonon processes, after a fit of force constants to given forces (40 atoms, 125 three-phonon q-points): 2.2 min on 16 vCPUs (AMD EPYC).", "Together these used 9.3 vCPU-hours."]}}